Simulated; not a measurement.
{"step": "CH3CH* → CH3C* + H*", "face": "Al₃Sc(111)", "about": "Part of a network of reactions for the thermal atomic layer deposition of Al3Sc on itself. The slab was cut from the crystal at rev-vdW-DF2's lattice (a = 4.094 Å), and is 7.3 Å thick, with its lowest 50% of atoms held and Al and Sc outermost. In rev-vdW-DF2 it had the lowest surface energy of 9 endings of 5 low-index faces that aren't polar, each in its smallest cell, at chemical potentials midway between those of the film's equilibria with its two neighbouring solids. In rev-vdW-DF2's tests of this slab with Cl, CO and an adatom, a finer k-mesh than the energies' moved an energy of adsorption by up to 0.03 eV (2.3%), a wider cell (where the site was the same) by 0.04 eV (2.8%), and more held layers by 0.11 eV (7.6%), where the percentages are of those energies' mean size.", "method": "Plane-wave PAW DFT in our DFT code. rev-vdW-DF2 made the structures and vibrations, from starts that learned potentials proposed, and r²SCAN+rVV10, optB88-vdW and RPBE are single points on those structures. optB88-vdW is close kin to rev-vdW-DF2, so their agreement shows little, and RPBE has no dispersion, so it binds large fragments too weakly. A star marks what is adsorbed. Each fragment is alone in its cell on a clean face, where a film that grows is crowded and rough. Energies are electronic, with no zero-point energy unless they say so. The slab is Al48Sc16, with its lowest 32 atoms held, in a cell of 1.16 nm² by 22.5 Å, with a dipole correction. Its k-mesh is 2×2 shifted for structures and 3×3 shifted for energies, which are extrapolated from a Gaussian smearing of 0.2 eV. Each energy had a search for lower electronic states. rev-vdW-DF2's also tested for a magnet, and the other methods have spin only where it found one. Wavenumbers are with the slab held still, so by the reduced mass the stretch of a bond to one of its atoms is too low, by up to about half where that atom is much the lighter. Reactants and products are each at their lowest found, and apart, from runs that aren't among those timed here. Atoms count as bonded within 1.22 times the sum of their covalent radii plus 0.1 Å, and hollows of different stacking aren't told apart.", "search": "The learned potential PET-MAD began 18 scans and 40 guesses with the bonds half made, and refined the lowest, which it also tried at 24 other places. Another learned potential climbed from 32 copies of the lowest tops. DFT tried 2 of the lowest paths, and a lower one may exist. Moves between sites and conformers are taken to be faster than the step. One calculator jumped between all these structures, which is the likely cause of any warning on its trajectory's energy.", "known_errors": ["Against 15 barriers of small molecules on Ru, Rh, Ir and NiAl, derived from measurements (three are those of functionals that match molecular beams, one of them RPBE), the mean absolute error was 0.41 eV (46% of the mean size) in rev-vdW-DF2, 0.50 (55%) in r²SCAN+rVV10, 0.35 (39%) in optB88-vdW and 0.16 (18%) in RPBE. On average rev-vdW-DF2 put the 7 from the gas 0.56 eV (77%) too low, the 5 splittings on the surface 0.29 eV (31%) too low and the 3 recombinations 0.28 eV (22%) too high. In rev-vdW-DF2, 29 differences between them of over 0.2 eV (0.87 on average) were 58% off, and 86% had the right sign. So rev-vdW-DF2 missed our pass mark (0.2 eV and 25%, with differences under 50% off and 85% right in sign). RPBE met it. Trends between faces are barely tested. No measured case had a halogen, a precursor or a large ligand, or was on Mo or a silicide.", "A random 162 steps were searched again on PET-MAD alone, about three times as hard and from another seed. In rev-vdW-DF2 its top was over 0.1 eV lower (about 14% of a typical barrier) in 24, and that much higher in 11. Only 10 of the lower ones were converged saddles that lead to the products, and those were at most 0.5 eV lower.", "As a test of the program alone, VASP made r²SCAN+rVV10 single points on the same structures for 1099 steps of smaller fragments without spin. Its barriers differed from our DFT code's by a mean 0.004 eV (0.6% of their mean size), and by at most 0.03."], "outcome": "The top is a saddle that was converged on DFT's forces, with a negative curvature along its mode. DFT relaxations from its two sides gave the structures before and after it. Those could stop at 0.05 eV/Å, so either may be a shelf and no true minimum.", "top_above_the_reactants_eV": {"rev-vdW-DF2": 1.28, "r²SCAN+rVV10": 1.41, "optB88-vdW": 1.27, "RPBE": 1.28, "range": "0.14 eV, 11% of their mean size (0.14 eV without RPBE)"}, "reaction_energy_eV": {"rev-vdW-DF2": 0.52, "r²SCAN+rVV10": 0.6, "optB88-vdW": 0.47, "RPBE": 0.62, "range": "0.15 eV, 27% of their mean size (0.13 eV without RPBE)", "signs": "agree"}, "rates": {"about": "By transition-state theory, at kT/h over the highest in free energy of the top and the two sides, with no tunnelling, diffusion or count of equivalent paths. Where two fragments meet, a constant is per site, and is to be multiplied by both coverages. The adsorbate's atoms vibrate harmonically on a rigid slab, with imaginary modes and those under 50 cm⁻¹ raised to that, which understates the entropy of what is loosely bound.", "°C": [200, 300, 400], "forward": {"rev-vdW-DF2_zero_point_change_to_the_top_eV": -0.17, "rev-vdW-DF2_prefactor_over_the_top_at_300_°C_per_s": "2.0e+13", "log10_rate_constant_per_s": {"rev-vdW-DF2": [1.4, 3.6, 5.1], "r²SCAN+rVV10": [0.0, 2.4, 4.1], "optB88-vdW": [1.5, 3.7, 5.2], "RPBE": [1.4, 3.6, 5.1], "range": [1.5, 1.3, 1.1], "range_without_RPBE": [1.5, 1.3, 1.1]}}, "backward": {"rev-vdW-DF2_zero_point_change_to_the_top_eV": -0.04, "rev-vdW-DF2_prefactor_over_the_top_at_300_°C_per_s": "2.9e+13", "log10_rate_constant_per_s": {"rev-vdW-DF2": [5.8, 7.2, 8.2], "r²SCAN+rVV10": [5.1, 6.7, 7.7], "optB88-vdW": [5.2, 6.7, 7.8], "RPBE": [6.8, 8.0, 8.9], "range": [1.7, 1.3, 1.2], "range_without_RPBE": [0.7, 0.5, 0.5]}}}, "in_rev-vdW-DF2": {"apart": {"CH3CH*": "C to 2 Al and 1 Sc; C to 1 Sc; H to 1 Sc", "CH3C*": "C to 2 Al and 1 Sc; C to 1 Sc; H to 1 Sc", "H*": "H to 2 Al and 1 Sc"}, "along_the_path": {"before": {"eV_against_the_top_on_the_structures_mesh": -1.13, "parting_C1–H2_Å": 1.13, "bonded": "C to 2 Al and 1 Sc; H to 1 Sc"}, "top": {"eV_against_the_top_on_the_structures_mesh": 0.0, "parting_C1–H2_Å": 1.71, "bonded": "C to 2 Al and 1 Sc; H to 1 Al and 1 Sc"}, "after": {"eV_against_the_top_on_the_structures_mesh": -0.52, "parting_C1–H2_Å": 3.15, "bonded": "C to 2 Al and 1 Sc; H to 2 Al and 1 Sc"}}, "at_the_top": {"bonds_to_the_slab_Å": {"C1–Al(s)": [2.06, 2.15], "C1–Sc(s)": [2.13], "H2–Sc(s)": [1.94], "H2–Al(s)": [1.95]}, "own_bonds_Å": {"C1–C3": 1.52, "C3–H4": 1.1, "C3–H5": 1.1, "C3–H6": 1.1}, "bader_charge_e": -1.91, "bader_charges_e": {"C1": -1.48, "H2": -0.47, "C3": 0.03, "H4": 0.01, "H5": 0.01, "H6": -0.01}, "work_function_eV": {"clean": 4.43, "with_it": 4.31}, "d_band_centre_of_the_bonded_atoms_when_clean_eV": 1.95, "largest_move_of_a_slab_atom_Å": 0.17, "wavenumbers_cm-1": "1026i 134 144 176 308 347 365 642 973 991 1037 1323 1343 1408 1426 2890 2937 2952", "structure_Å": "C1 0.00 0.00 1.20; H2 1.63 -0.50 1.10; C3 -0.34 -0.30 2.64; H4 -0.31 0.61 3.27; H5 0.40 -1.01 3.07; H6 -1.33 -0.77 2.77; Sc(s) 1.34 0.95 -0.17; Al(s) -1.52 1.00 0.05; Al(s) -0.18 -1.62 -0.07; Al(s) 2.91 -1.47 -0.01"}}, "run_times": ["a search for a fragment's poses with the learned potential PET-MAD (70 atoms): 153 s on 16 vCPUs (AMD EPYC).", "a search for a step's saddles with the learned potential PET-MAD (70 atoms): 895 s on 16 vCPUs (AMD EPYC).", "rev-vdW-DF2 search for a saddle and its ends in our DFT code, with the learned potential PET-MAD choosing the steps (70 atoms): 337 s on 16 vCPUs (AMD EPYC).", "rev-vdW-DF2 relaxation of a slab in our DFT code (64 atoms): 17 s on 16 vCPUs (AMD EPYC).", "rev-vdW-DF2 single point on a slab in our DFT code, with a search for lower electronic states, 3 runs (64 to 70 atoms): 12 to 197 s each on 16 vCPUs (AMD EPYC).", "r²SCAN+rVV10 single point on a slab in our DFT code, with a search for lower electronic states, 2 runs (64 to 70 atoms): 69 to 101 s each on 16 vCPUs (AMD EPYC, Intel Xeon).", "optB88-vdW single point on a slab in our DFT code, with a search for lower electronic states, 2 runs (64 to 70 atoms): 29 to 35 s each on 16 vCPUs (AMD EPYC).", "RPBE single point on a slab in our DFT code, with a search for lower electronic states, 2 runs (64 to 70 atoms): 25 to 31 s each on 16 vCPUs (AMD EPYC, Intel Xeon).", "searches for saddles and their ends with a learned potential, and not DFT (70 atoms): 17 s on one shared H100.", "rev-vdW-DF2 force constants of an adsorbate by finite differences in our DFT code (70 atoms): 408 s on 16 vCPUs (AMD EPYC)."]}